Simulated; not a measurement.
{"material": "amorphous SiO₂/largely crystalline HfO₂ with an oxide layer of Tb, at 10.9×10¹⁴ cations/cm²", "family": "thinner and thicker dipole layers between amorphous silica and largely crystalline hafnia", "design": {"dopant": "Tb", "codopant": null, "share": 50, "cations": 12}, "added_cations_1e14_per_cm2": {"Tb": 10.88}, "method": "Learned potentials made this structure. NEP89 quenched the two films, and PET-MAD relaxed them, and then, with every mass set to 25 u, melted the middle of the stack at 5000 K, held it at 3200 K for 4.5 ps, cooled it to 1400 K in 9 ps and then to 100 K, and relaxed it. r²SCAN in our DFT code at 500 eV (PAW, Γ point, dipole correction) then relaxed it for up to 12 steps, towards 0.12 eV/Å. Atoms tagged 0 stayed where the potentials put them, and those tagged 2 moved as one body. The undoped stacks' and crystalline oxides' values were calculated beforehand in our DFT code, with the same PAW files. A threshold shift is the vacuum step of a blank, which is the same stack with a layer of HfO₂, less this stack's. The learned potential is poor for open 4f shells, so it melted Y in place of Tb, and only the DFT relaxation tells the two apart. There Tb is trivalent, with its 4f electrons held in the core, so their levels are left out of the gap. The blank's layer has as many cations as this one. What HSE06 adds to the blank is taken from a blank with eight. No cell was tested for whether bonds still join the silica to the hafnia.", "check_against_measurements": "At this dose the method failed its check. With La, Al and Y, mean shifts from the blank were 0.37 V off, where predicting no shift gives 0.29, though the three came out in the measured order. From the stack with no layer, which wasn't the check's zero, they were 0.20 V off. The measured values were interpolated or scaled from other doses, and the other elements and quantities are unchecked at this one. No measured shift was compared for Tb.", "limits": "There is no silicon channel, gate metal or fixed charge, and the layer was put at the interface by hand. The potentials have no explicit long-range electrostatics. PET-MAD's energies favour large dipoles more than r²SCAN's do, so it probably exaggerates differences between layers. The slab's free faces can set its gap. The melt's height is fixed by an assumed volume for each oxide, which the added thickness mostly repeats.", "note": "This is one small glass. Its step scatters from glass to glass by 0.6 to 1.2 V, depending on the layer, so only the mean of many is a prediction. A state's shares are as our DFT code divides it among the atoms, and another division would give other shares.", "caution": "Some of these results are doubtful; see the notes after them.", "zero_of_the_shifts": "The blank only adds HfO₂ to HfO₂, which should shift nothing, yet its vacuum step lies 0.41 ± 0.05 V from that of the stack with no layer, for an unknown cause. So the zero of these shifts is unsure by about that much, and those from the blank were mostly more negative than the measured ones.", "threshold_shift_of_all_cells_V": {"mean": -0.633, "standard_error": 0.089, "cells": 128, "mean_from_the_stack_with_no_layer": -0.223}, "r2SCAN": {"vacuum_step_hafnia_less_silica_eV": -2.066, "slab_gap_eV": 3.362, "highest_filled_state_shares": {"Si": 0.04, "O": 0.95, "Hf": 0.0, "Tb": 0.01}, "lowest_empty_state_shares": {"Si": 0.0, "O": 0.4, "Hf": 0.6, "Tb": 0.01}, "threshold_shift_V": 0.442, "largest_force_left_eV_per_angstrom": 0.099, "dopants": {"Tb": {"effective_coordination_number": 5.56, "oxygen_bond_angstrom": 2.3, "share_of_its_oxygens_on_Si": 0.41, "share_of_its_oxygens_on_Hf": 0.66}}, "Si_O_Si_bridges": 39, "oxygens_on_one_Si": 18, "O_O_bonds": 0}, "structure_from_the_learned_potentials": {"cell_angstrom": [10.5, 10.5, 31.0], "elements": "Si Si O O O O Si Si O Si Si Si O O Si O O O O O Si Si Si O Si Si O O Si Si O Si O O O O O Si Si O O O O O O O O O O O Si O Si O O O Si O O O Si O O O O O O O O Si Si O O O O O Hf Hf Hf O O O Hf O O O O O Hf O Hf O Hf O O O O Hf O O Hf O Hf Hf Hf O O Hf Hf O Hf O O O O O Hf O O O O O Hf Hf Hf O Hf O Hf O O O O O O Hf O O O O O Hf O Hf Tb Tb O Tb O O O O Tb O Tb O Tb O O O Tb O O O O O Tb O Tb Tb Tb O O Tb", "tags": "111011101000100000101010100111110001000011100110010010100101111001100101112111111212122221212121122212221112112222121112212121122211112222221121111111111111111111111111111111", "positions_angstrom": [[2.553, 1.713, 11.401], [8.166, 1.037, 9.494], [1.885, 5.669, 9.808], [2.651, 1.291, 7.465], [4.082, 1.88, 10.986], [9.545, 8.822, 12.129], [3.455, 8.181, 12.904], [8.625, 1.405, 6.356], [4.87, 0.826, 16.132], [2.862, 2.906, 7.396], [1.826, 6.92, 8.749], [10.411, 3.842, 6.306], [6.138, 5.505, 14.423], [6.499, 3.457, 7.629], [7.624, 4.631, 7.673], [4.256, 3.054, 6.474], [7.015, 5.874, 6.849], [8.949, 10.359, 5.933], [7.622, 0.081, 12.396], [7.37, 8.236, 5.808], [9.228, 10.446, 12.081], [3.783, 0.12, 7.503], [2.574, 4.257, 10.274], [3.461, 9.398, 6.472], [9.058, 7.329, 12.538], [7.291, 8.768, 9.014], [8.755, 1.414, 7.999], [7.624, 7.424, 13.299], [7.589, 6.019, 10.496], [6.591, 1.058, 13.174], [9.196, 8.563, 15.786], [4.862, 2.428, 16.303], [2.096, 7.242, 5.603], [6.136, 8.044, 8.124], [7.091, 1.838, 5.87], [1.582, 4.872, 14.428], [9.135, 4.276, 7.219], [0.604, 6.722, 6.09], [6.324, 7.329, 6.66], [3.176, 3.6, 8.854], [10.234, 6.731, 13.505], [1.655, 3.019, 10.851], [7.392, 2.265, 10.087], [7.843, 4.937, 9.237], [9.776, 2.42, 5.724], [7.405, 7.657, 10.192], [1.686, 8.354, 9.541], [1.421, 3.504, 6.889], [3.222, 7.095, 7.925], [7.274, 1.3, 14.656], [3.409, 7.758, 6.447], [8.639, 8.682, 8.055], [6.263, 7.128, 14.145], [4.869, 7.239, 5.938], [3.523, 8.702, 11.377], [10.0, 7.893, 5.825], [8.78, 8.806, 6.406], [1.992, 0.273, 10.792], [7.026, 10.352, 9.262], [4.828, 7.357, 13.299], [1.199, 6.433, 14.046], [3.584, 9.802, 21.162], [3.68, 4.568, 11.43], [5.224, 0.85, 7.278], [3.758, 9.966, 8.964], [1.407, 7.183, 15.479], [2.409, 6.87, 13.019], [0.204, 5.249, 5.469], [0.657, 6.54, 7.707], [2.737, 9.474, 10.154], [5.748, 2.313, 6.757], [9.331, 0.464, 10.523], [0.899, 4.314, 19.88], [6.076, 2.581, 21.882], [7.815, 2.555, 25.525], [2.356, 1.726, 13.049], [3.568, 0.753, 14.392], [4.817, 4.248, 21.408], [4.626, 7.816, 21.26], [3.725, 2.581, 20.743], [3.22, 7.733, 19.752], [2.565, 6.06, 25.519], [9.998, 7.612, 21.461], [10.257, 2.558, 25.468], [8.741, 0.233, 20.271], [7.817, 6.054, 25.52], [2.558, 9.559, 25.523], [10.211, 7.811, 23.512], [8.962, 7.807, 25.098], [8.77, 2.233, 18.287], [6.375, 9.555, 23.998], [0.932, 2.594, 21.919], [8.962, 0.804, 25.1], [0.873, 6.068, 21.871], [7.488, 4.302, 23.709], [8.508, 7.938, 20.069], [0.573, 9.542, 21.696], [3.709, 0.806, 25.098], [4.961, 0.805, 23.513], [7.49, 0.803, 23.712], [9.676, 0.481, 18.089], [4.962, 7.804, 23.511], [3.709, 7.808, 25.095], [3.711, 4.307, 25.1], [10.032, 4.252, 21.384], [6.15, 9.521, 21.802], [8.934, 2.529, 21.538], [1.125, 6.06, 23.992], [7.123, 9.531, 19.899], [6.07, 6.068, 21.809], [6.375, 6.054, 23.997], [7.489, 7.806, 23.71], [4.961, 4.305, 23.515], [10.212, 0.806, 23.512], [10.095, 0.667, 13.253], [10.258, 6.059, 25.465], [2.029, 6.066, 20.029], [5.949, 0.72, 19.767], [3.558, 5.839, 21.357], [2.239, 7.81, 23.704], [2.24, 0.809, 23.707], [4.059, 2.975, 17.61], [6.374, 2.552, 23.998], [1.876, 5.321, 16.562], [1.122, 9.56, 23.993], [1.9, 0.77, 15.569], [4.767, 0.886, 21.382], [10.253, 9.56, 25.468], [1.126, 2.558, 23.995], [2.564, 2.559, 25.524], [0.174, 5.965, 17.506], [8.82, 5.992, 21.678], [4.219, 2.881, 14.829], [7.613, 6.046, 18.018], [5.0, 9.555, 25.466], [8.962, 4.303, 25.096], [5.006, 2.555, 25.472], [5.008, 6.059, 25.471], [7.81, 9.555, 25.531], [2.24, 4.308, 23.709], [5.917, 4.475, 19.717], [7.399, 6.052, 20.108], [10.212, 4.304, 23.51], [10.286, 1.025, 21.407], [5.206, 5.108, 17.498], [2.242, 2.869, 18.848], [6.236, 3.365, 16.499], [7.431, 2.514, 19.972], [6.402, 5.339, 11.307], [0.604, 7.525, 19.795], [3.794, 5.533, 15.93], [9.258, 3.678, 15.362], [9.334, 7.649, 17.714], [6.452, 2.622, 12.697], [7.31, 3.578, 14.54], [1.107, 3.467, 16.986], [3.96, 4.959, 13.689], [2.91, 9.294, 13.952], [0.817, 1.025, 19.512], [5.958, 7.782, 19.772], [0.392, 2.177, 14.743], [8.96, 6.18, 11.393], [6.259, 8.089, 15.422], [5.208, 0.264, 13.327], [9.792, 0.725, 16.161], [8.641, 4.423, 19.805], [1.809, 9.387, 19.719], [0.512, 9.361, 17.827], [0.694, 9.428, 15.469], [9.38, 4.188, 17.508], [7.445, 9.865, 15.737], [7.955, 9.748, 17.973], [2.927, 5.192, 18.429], [5.693, 3.317, 10.704]]}, "structure_after_r2SCAN": {"cell_angstrom": [10.5, 10.5, 31.0], "elements": "Si Si O O O O Si Si O Si Si Si O O Si O O O O O Si Si Si O Si Si O O Si Si O Si O O O O O Si Si O O O O O O O O O O O Si O Si O O O Si O O O Si O O O O O O O O Si Si O O O O O Hf Hf Hf O O O Hf O O O O O Hf O Hf O Hf O O O O Hf O O Hf O Hf Hf Hf O O Hf Hf O Hf O O O O O Hf O O O O O Hf Hf Hf O Hf O Hf O O O O O O Hf O O O O O Hf O Hf Tb Tb O Tb O O O O Tb O Tb O Tb O O O Tb O O O O O Tb O Tb Tb Tb O O Tb", "tags": "111011101000100000101010100111110001000011100110010010100101111001100101112111111212122221212121122212221112112222121112212121122211112222221121111111111111111111111111111111", "positions_angstrom": [[2.54, 1.721, 11.293], [8.174, 1.037, 9.472], [1.823, 5.664, 9.79], [2.651, 1.291, 7.465], [4.051, 1.871, 10.827], [9.55, 8.79, 11.917], [3.521, 8.271, 12.781], [8.625, 1.405, 6.356], [5.007, 0.959, 15.954], [2.862, 2.906, 7.396], [1.826, 6.92, 8.749], [10.411, 3.842, 6.306], [6.17, 5.642, 14.446], [6.499, 3.457, 7.629], [7.624, 4.631, 7.673], [4.256, 3.054, 6.474], [7.015, 5.874, 6.849], [8.949, 10.359, 5.933], [7.744, 0.109, 12.381], [7.37, 8.236, 5.808], [9.329, 10.418, 11.976], [3.783, 0.12, 7.503], [2.514, 4.259, 10.221], [3.461, 9.398, 6.472], [9.049, 7.343, 12.418], [7.291, 8.768, 9.014], [8.755, 1.414, 7.999], [7.636, 7.499, 13.215], [7.538, 6.004, 10.483], [6.634, 1.151, 12.974], [9.217, 8.72, 15.363], [5.032, 2.572, 16.066], [2.096, 7.242, 5.603], [6.136, 8.044, 8.124], [7.091, 1.838, 5.87], [1.649, 4.954, 14.119], [9.135, 4.276, 7.219], [0.604, 6.722, 6.09], [6.324, 7.329, 6.66], [3.176, 3.6, 8.854], [10.262, 6.765, 13.323], [1.603, 3.017, 10.782], [7.414, 2.272, 10.053], [7.843, 4.937, 9.237], [9.776, 2.42, 5.724], [7.383, 7.642, 10.19], [1.676, 8.349, 9.544], [1.421, 3.504, 6.889], [3.222, 7.095, 7.925], [7.319, 1.533, 14.419], [3.409, 7.758, 6.447], [8.639, 8.682, 8.055], [6.27, 7.236, 14.062], [4.869, 7.239, 5.938], [3.622, 8.794, 11.274], [10.0, 7.893, 5.825], [8.78, 8.806, 6.406], [1.945, 0.276, 10.747], [7.026, 10.352, 9.262], [4.881, 7.425, 13.159], [1.255, 6.517, 13.782], [3.581, 9.977, 20.699], [3.665, 4.571, 11.306], [5.224, 0.85, 7.278], [3.758, 9.966, 8.964], [1.437, 7.306, 15.189], [2.454, 6.99, 12.775], [0.204, 5.249, 5.469], [0.657, 6.54, 7.707], [2.72, 9.493, 10.112], [5.748, 2.313, 6.757], [9.383, 0.497, 10.453], [0.881, 4.471, 19.445], [6.045, 2.773, 21.416], [7.76, 2.752, 25.048], [2.417, 1.81, 12.938], [3.671, 0.853, 14.268], [4.781, 4.434, 20.925], [4.603, 7.992, 20.782], [3.706, 2.76, 20.306], [3.202, 7.887, 19.301], [2.51, 6.257, 25.042], [9.97, 7.815, 20.988], [10.201, 2.755, 24.991], [8.693, 0.395, 19.859], [7.762, 6.251, 25.043], [2.503, 9.756, 25.045], [10.155, 8.008, 23.034], [8.906, 8.004, 24.62], [8.866, 2.417, 17.918], [6.319, 9.752, 23.52], [0.889, 2.78, 21.456], [8.907, 1.001, 24.623], [0.833, 6.268, 21.406], [7.432, 4.498, 23.231], [8.481, 8.136, 19.613], [0.551, 9.726, 21.241], [3.653, 1.003, 24.621], [4.905, 1.002, 23.036], [7.435, 1.0, 23.235], [9.691, 0.646, 17.659], [4.906, 8.001, 23.034], [3.653, 8.005, 24.618], [3.656, 4.504, 24.622], [9.991, 4.433, 20.91], [6.13, 9.719, 21.332], [8.895, 2.718, 21.057], [1.07, 6.257, 23.515], [7.093, 9.722, 19.412], [6.039, 6.273, 21.352], [6.32, 6.251, 23.52], [7.434, 8.003, 23.233], [4.905, 4.502, 23.038], [10.157, 1.003, 23.035], [10.306, 0.511, 13.127], [10.202, 6.256, 24.988], [1.991, 6.236, 19.58], [5.925, 0.91, 19.286], [3.518, 6.009, 20.917], [2.183, 8.007, 23.226], [2.185, 1.006, 23.229], [4.163, 3.176, 17.284], [6.319, 2.749, 23.521], [1.914, 5.471, 16.248], [1.067, 9.756, 23.515], [2.026, 0.916, 15.421], [4.756, 1.066, 20.905], [10.198, 9.756, 24.99], [1.07, 2.755, 23.517], [2.508, 2.756, 25.046], [0.231, 6.101, 17.206], [8.791, 6.193, 21.221], [4.391, 2.986, 14.58], [7.638, 6.231, 17.572], [4.944, 9.752, 24.988], [8.907, 4.5, 24.618], [4.95, 2.752, 24.994], [4.952, 6.256, 24.994], [7.755, 9.752, 25.053], [2.184, 4.505, 23.231], [5.912, 4.691, 19.267], [7.386, 6.254, 19.667], [10.156, 4.501, 23.032], [10.248, 1.211, 20.934], [5.37, 5.37, 17.005], [2.256, 3.009, 18.438], [6.412, 3.498, 16.239], [7.384, 2.715, 19.474], [6.351, 5.32, 11.306], [0.574, 7.715, 19.332], [3.793, 5.754, 15.58], [9.327, 3.849, 14.931], [9.391, 7.819, 17.307], [6.386, 2.654, 12.421], [7.366, 3.743, 14.146], [1.125, 3.601, 16.562], [4.045, 5.05, 13.452], [2.982, 9.394, 13.816], [0.805, 1.196, 19.082], [5.933, 7.962, 19.295], [0.551, 2.399, 14.501], [8.908, 6.111, 11.37], [6.209, 8.204, 15.32], [5.329, 0.253, 13.229], [9.857, 0.933, 15.77], [8.614, 4.627, 19.355], [1.804, 9.57, 19.243], [0.494, 9.529, 17.393], [0.702, 9.627, 14.992], [9.363, 4.37, 17.08], [7.453, 9.999, 15.334], [7.965, 9.942, 17.53], [2.945, 5.319, 18.057], [5.63, 3.337, 10.44]]}, "notes_on_the_results": {"known_limit": "Where our DFT code holds a lanthanide's 4f shell in the core, it uses pslibrary's PAW files with an added f projector. That projector was set by agreement with VASP, so a repeat in VASP isn't wholly independent. "}, "run_times": ["melt and quench of 2 cells with the learned potential PET-MAD, 64 runs (174 atoms): 2,714 to 5,619 s each on 4 vCPUs (AMD EPYC, Intel Xeon).", "r²SCAN relaxation in our DFT code, 128 runs (174 atoms): 144 to 793 s each on 16 vCPUs (AMD EPYC, Intel Xeon).", "HSE06 single point in our DFT code, 4 runs (174 atoms): 538 to 1,112 s each on 16 vCPUs (AMD EPYC, Intel Xeon)."]}